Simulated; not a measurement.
{"formula": "Ce2InBr8", "space_group": "C2/m", "property": "magnetic ground state among collinear orders", "method": {"name": "r²SCAN+U (U = 1 eV on Ce)", "program": "dft", "known_error": "On oxides and halides of Ce and uranium we have tested it on only two measured magnets, which are too few to give its error."}, "notes": ["The moments are spins alone, and a site's is that within a sphere whose radius is about 0.4 of its atom's shortest bond.", "A label such as Br1 counts that element's sites, in the structure's order.", "The electrons with a U may settle in several states, and this is the lowest that a search found in this cell. The moment on Ce is the spin alone, without the orbital moment, which opposes the spin and is usually larger.", "In our tests on UO₂, CeO₂ and CeF₃, the gap in r²SCAN+U was about 1 to 3 eV too narrow (against the measured gaps in Chen and Kaltsoyannis, J. Phys. Chem. C 126, 11426, 2022; Lukens et al., Chemical Science, 2023; and Itoh et al., Journal of Luminescence, 2009)."], "caution": "Some of these results are doubtful; see the notes after them.", "structure": {"cell": {"a": 12.231, "b": 9.201, "c": 6.958, "beta": 105.36}, "sites": [["Ce", "4i", 0.3187, 0, 0.5481], ["In", "2a", 0, 0, 0], ["Br", "4i", 0.1297, 0, 0.7292], ["Br", "4i", 0.4369, 0, 0.2292], ["Br", "8j", 0.1604, 0.2024, 0.2536]], "relaxed_in": "r²SCAN+U (U = 1 eV on Ce)", "starting_structure": "a calculated one from the Alexandria database"}, "values": {"magnetic_order": "antiferromagnetic", "kind_of_order_is_decided_in_this_method": false, "net_moment_μB_per_formula_unit": 0.0, "site_moments_μB": {"Ce": [1.03, -1.03], "In": [0.25, -0.25], "Br1": [0.05, -0.05], "Br3": [0.04, -0.04]}, "list_of_orders": [{"order": "the ground state's order (spins opposed in none of the Ce–Ce pairs at 4.66 Å, all at 4.88 Å and none at 6.67 Å)", "energy_meV_per_magnetic_atom": -16.0}, {"order": "spins opposed in all of the Ce–Ce pairs at 4.66 Å, all at 4.88 Å and none at 6.67 Å", "energy_meV_per_magnetic_atom": -13.1}, {"order": "spins opposed in all of the Ce–Ce pairs at 4.66 Å, half at 4.88 Å and all at 6.67 Å", "energy_meV_per_magnetic_atom": -10.4}, {"order": "spins opposed in none of the Ce–Ce pairs at 4.66 Å, half at 4.88 Å and all at 6.67 Å", "energy_meV_per_magnetic_atom": -4.3}, {"order": "parallel spins", "energy_meV_per_magnetic_atom": 0}]}, "ground_state": {"method": "r²SCAN+U", "program": "dft", "energy_above_hull_meV_per_atom": 105}, "notes_on_the_results": {"notes": ["By their coarse meshes of k-points, the list's energies can be several meV off.", "The crystal's relaxation moved far from the starting structure.", "The magnetic order is undecided, since the states that were compared may fill their orbitals differently. The values are for the one that ends lowest. Spins are parallel out to 4.66 Å, and opposed in all of the Ce–Ce pairs at 4.88 Å and in none at 6.67 Å. The spins form alternating (010) layers, 4.6 Å apart.", "This is the lowest state found from 18 collinear starts. The list's distances and energies, per Ce, are from rougher runs with fewer k-points, on the structure relaxed from parallel spins. With the full k-points, and relaxed only where that promised a gain, this state lies 12.7 meV per Ce below parallel spins. Relaxing this order promised next to no gain, so its structure is the one to which the parallel start relaxed. The list leaves out further states, from +5.3 up.", "In our runs on such 4f spins, the parallel order and the best opposed one mostly lie within a few meV, so a difference this large probably comes from another filling of the 4f orbitals. So the order is in doubt."]}}